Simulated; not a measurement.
{"formula": "CuAl2CrTi2S8", "space_group": "Cm", "property": "infrared spectrum", "method": {"name": "r²SCAN+U (U = 1 eV on Cr and 1.4 eV on Ti), from the harmonic vibrations at Γ and the Born charges, with those charges from Berry phases, and with the electronic permittivity in HSE06", "program": "dft", "known_error": "In our tests of r²SCAN on 200 measured infrared and Raman lines of 41 crystals, half of the frequencies were within 1.6% and nine in ten within 7%, soft ones worst, but no intensity was compared with a measurement; none of those tests was on a magnet or was in r²SCAN+U."}, "notes": ["By symmetry, the optical modes are 23A′ + 16A″, seen in both Raman and infrared spectra.", "Only a few kinds of bond are examined in naming a mode's motion, so it may also stretch others.", "The magnetic order has less symmetry than the atoms, and the modes are averaged over its domains, so any splitting that it causes is left out.", "The lines are at their harmonic, transverse frequencies. Stability away from Γ wasn't calculated. Intensities are areas, averaged over directions and for a mole of the formula as it's written. A relative one has the largest as 100. Brackets give the direction of the field that is absorbed. Only the main shares of the kinetic energy are given.", "HSE06, or a U, can also open a gap in a crystal that is really a metal, and an insulator's response then doesn't apply to it.", "The remaining notes are on the crystal's structure and ground state.", "r²SCAN can give a metal moments that are too large, or that the real one lacks, and can choose the wrong order."], "caution": "Some of these results are doubtful; see the notes after them.", "structure": {"cell": {"a": 12.232, "b": 6.979, "c": 7.165, "beta": 124.82}, "sites": [["Cu", "2a", 0, 0, 0], ["Al", "2a", 0.2568, 0, 0.7612], ["Al", "2a", 0.6233, 0, 0.8801], ["Cr", "2a", 0.6273, 0, 0.3699], ["Ti", "4b", 0.3657, 0.2808, 0.3686], ["S", "2a", 0.3811, 0, 0.6169], ["S", "2a", 0.3822, 0, 0.1485], ["S", "2a", 0.8608, 0, 0.1102], ["S", "2a", 0.8636, 0, 0.6192], ["S", "4b", 0.1174, 0.2619, 0.6189], ["S", "4b", 0.1265, 0.2668, 0.1263]], "relaxed_in": "r²SCAN", "starting_structure": "a calculated one from the Materials Project"}, "values": {"infrared_active_lines": 39, "strongest_line_cm-1": 292, "its_intensity_km_per_mol": 846, "total_intensity_km_per_mol": 6581, "highest_polar_longitudinal_frequency_cm-1": 456, "lines": [{"frequency_cm-1": 103, "symmetry": "A″ (∥ b)", "relative_intensity": 4, "raman_active": true, "kinetic_energy": "Cu 61%, S 24%"}, {"frequency_cm-1": 119, "symmetry": "A′ (⊥ b)", "relative_intensity": 3, "raman_active": true, "kinetic_energy": "Cu 58%, S 26%"}, {"frequency_cm-1": 122, "symmetry": "A′ (⊥ b)", "relative_intensity": 0, "raman_active": true, "kinetic_energy": "Cu 65%, S 19%"}, {"frequency_cm-1": 131, "symmetry": "A′ (⊥ b)", "relative_intensity": 0, "raman_active": true, "kinetic_energy": "S 38%, Cr 19%, Ti 17%"}, {"frequency_cm-1": 133, "symmetry": "A″ (∥ b)", "relative_intensity": 0, "raman_active": true, "kinetic_energy": "Ti 44%, S 39%"}, {"frequency_cm-1": 135, "symmetry": "A″ (∥ b)", "relative_intensity": 0, "raman_active": true, "kinetic_energy": "Ti 49%, S 34%, Cr 16%"}, {"frequency_cm-1": 149, "symmetry": "A″ (∥ b)", "relative_intensity": 8, "raman_active": true, "kinetic_energy": "S 41%, Ti 33%, Al 19%"}, {"frequency_cm-1": 161, "symmetry": "A′ (⊥ b)", "relative_intensity": 0, "raman_active": true, "kinetic_energy": "S 46%, Cr 24%, Al 21%"}, {"frequency_cm-1": 172, "symmetry": "A′ (⊥ b)", "relative_intensity": 1, "raman_active": true, "kinetic_energy": "S 40%, Al 36%, Ti 17%"}, {"frequency_cm-1": 175, "symmetry": "A″ (∥ b)", "relative_intensity": 0, "raman_active": true, "kinetic_energy": "S 32%, Ti 26%, Al 26%"}, {"frequency_cm-1": 187, "symmetry": "A′ (⊥ b)", "relative_intensity": 0, "raman_active": true, "kinetic_energy": "Ti 31%, S 27%, Al 25%"}, {"frequency_cm-1": 197, "symmetry": "A″ (∥ b)", "relative_intensity": 5, "raman_active": true, "kinetic_energy": "S 71%"}, {"frequency_cm-1": 206, "symmetry": "A′ (⊥ b)", "relative_intensity": 3, "raman_active": true, "kinetic_energy": "S 78%"}, {"frequency_cm-1": 220, "symmetry": "A″ (∥ b)", "relative_intensity": 9, "raman_active": true, "kinetic_energy": "S 95%"}, {"frequency_cm-1": 232, "symmetry": "A′ (⊥ b)", "relative_intensity": 0, "raman_active": true, "kinetic_energy": "S 92%"}, {"frequency_cm-1": 234, "symmetry": "A″ (∥ b)", "relative_intensity": 0, "raman_active": true, "kinetic_energy": "S 99%"}, {"frequency_cm-1": 240, "symmetry": "A″ (∥ b)", "relative_intensity": 33, "raman_active": true, "kinetic_energy": "S 75%, Ti 21%"}, {"frequency_cm-1": 255, "symmetry": "A″ (∥ b)", "relative_intensity": 6, "raman_active": true, "kinetic_energy": "S 67%"}, {"frequency_cm-1": 255, "symmetry": "A′ (⊥ b)", "relative_intensity": 12, "raman_active": true, "kinetic_energy": "S 60%, Ti 20%"}, {"frequency_cm-1": 256, "symmetry": "A′ (⊥ b)", "relative_intensity": 19, "raman_active": true, "kinetic_energy": "S 70%"}, {"frequency_cm-1": 280, "symmetry": "A′ (⊥ b)", "relative_intensity": 21, "raman_active": true, "kinetic_energy": "S 49%, Ti 30%, Cr 15%"}, {"frequency_cm-1": 286, "symmetry": "A″ (∥ b)", "relative_intensity": 23, "raman_active": true, "kinetic_energy": "S 59%, Ti 19%"}, {"frequency_cm-1": 288, "symmetry": "A′ (⊥ b)", "relative_intensity": 12, "raman_active": true, "kinetic_energy": "S 54%, Ti 24%, Cr 17%"}, {"frequency_cm-1": 292, "symmetry": "A″ (∥ b)", "relative_intensity": 100, "raman_active": true, "kinetic_energy": "S 58%, Ti 30%"}, {"frequency_cm-1": 298, "symmetry": "A′ (⊥ b)", "relative_intensity": 10, "raman_active": true, "kinetic_energy": "S 72%"}, {"frequency_cm-1": 304, "symmetry": "A′ (⊥ b)", "relative_intensity": 82, "raman_active": true, "kinetic_energy": "S 55%, Cr 32%"}, {"frequency_cm-1": 309, "symmetry": "A′ (⊥ b)", "relative_intensity": 31, "raman_active": true, "kinetic_energy": "S 68%, Al 24%", "motion": "stretches Al–S"}, {"frequency_cm-1": 310, "symmetry": "A″ (∥ b)", "relative_intensity": 0, "raman_active": true, "kinetic_energy": "S 77%"}, {"frequency_cm-1": 313, "symmetry": "A′ (⊥ b)", "relative_intensity": 18, "raman_active": true, "kinetic_energy": "S 75%, Al 21%"}, {"frequency_cm-1": 323, "symmetry": "A′ (⊥ b)", "relative_intensity": 68, "raman_active": true, "kinetic_energy": "S 54%, Al 38%", "motion": "stretches Al–S"}, {"frequency_cm-1": 323, "symmetry": "A″ (∥ b)", "relative_intensity": 17, "raman_active": true, "kinetic_energy": "S 81%"}, {"frequency_cm-1": 384, "symmetry": "A′ (⊥ b)", "relative_intensity": 10, "raman_active": true, "kinetic_energy": "S 92%", "motion": "stretches Al–S"}, {"frequency_cm-1": 394, "symmetry": "A″ (∥ b)", "relative_intensity": 50, "raman_active": true, "kinetic_energy": "S 59%, Al 21%", "motion": "stretches Al–S"}, {"frequency_cm-1": 399, "symmetry": "A′ (⊥ b)", "relative_intensity": 12, "raman_active": true, "kinetic_energy": "S 68%, Ti 22%"}, {"frequency_cm-1": 401, "symmetry": "A″ (∥ b)", "relative_intensity": 35, "raman_active": true, "kinetic_energy": "Al 54%, S 39%", "motion": "stretches Al–S"}, {"frequency_cm-1": 402, "symmetry": "A′ (⊥ b)", "relative_intensity": 25, "raman_active": true, "kinetic_energy": "S 62%, Ti 16%, Al 15%"}, {"frequency_cm-1": 410, "symmetry": "A′ (⊥ b)", "relative_intensity": 42, "raman_active": true, "kinetic_energy": "S 66%, Al 18%, Ti 15%", "motion": "stretches Al–S"}, {"frequency_cm-1": 412, "symmetry": "A′ (⊥ b)", "relative_intensity": 70, "raman_active": true, "kinetic_energy": "Al 55%, S 44%", "motion": "stretches Al–S"}, {"frequency_cm-1": 420, "symmetry": "A′ (⊥ b)", "relative_intensity": 46, "raman_active": true, "kinetic_energy": "S 49%, Al 45%", "motion": "stretches Al–S"}]}, "ground_state": {"method": "r²SCAN", "program": "dft", "energy_above_hull_meV_per_atom": 28, "magnetic_order": "antiferromagnetic"}, "notes_on_the_results": {"notes": ["In r²SCAN the gap is under 0.3 eV, so the crystal was relaxed again in r²SCAN+U, with a U of 1 eV on Cr and 1.4 eV on Ti. These results are for that crystal, and the structure that is given is the one from which it began. The new cell is 1.9% larger, and its gap on the k-mesh is 0.76 eV. In our tests HSE06's electronic permittivity was 5% below the measured one in MnO, and 7 to 25% below PBEsol+U's in four oxides.", "The second strongest line, at 304 cm⁻¹, is 82% as strong as the strongest, so a small error could make them change places.", "The Born charges, as means over directions and each element's atoms, are 0.58 for Cu, 2.95 for Al, 2.03 for Cr, 3.32 for Ti and −1.89 for S. A line's dipole needn't follow from the mean Born charges, since their principal values run from 2.36 to 4.23 for Al, from 1.48 to 3.04 for Cr, from 2.38 to 4.68 for Ti and from −2.82 to −0.57 for S.", "The crystal has no gap in r²SCAN, and a separate run found one of 1.18 eV in HSE06.", "The remaining notes are on the crystal's structure and ground state.", "The ground state's bands, in r²SCAN, touch or overlap only slightly, and that functional can close a real gap."]}, "run_times": {"this_property": ["r²SCAN+U single point, 4 runs (28 atoms, spin-polarised): from 19 s (24 k-points) to 86 s (72 k-points) on 16 vCPUs (AMD EPYC), summing to 3.2 min.", "r²SCAN+U search for the lowest filling of the orbitals (28 atoms, 6 k-points, spin-polarised, light settings): 9.2 min on 4 vCPUs (Intel Xeon).", "r²SCAN+U relaxation (28 atoms, 36 k-points, spin-polarised, 8 steps): 67 s on 16 vCPUs (AMD EPYC).", "r²SCAN+U single point with band energies, 3 runs (28 atoms, 72 k-points, spin-polarised): from 27 s (bands at 15 k-points) to 1.8 min (bands at 143 k-points) on 16 vCPUs (AMD EPYC), summing to 3.1 min.", "r²SCAN+U finite-difference Γ-point phonons with their ground state (28 atoms, 72 k-points, spin-polarised): 4.1 h on 16 vCPUs (Intel Xeon).", "r²SCAN+U single point with Berry-phase polarisation, 85 runs (28 atoms, 144 k-points, spin-polarised): 78 s to 9.8 min each on 16 vCPUs, summing to 4.7 h.", "HSE06 single point (28 atoms, 18 k-points, spin-polarised): 1.9 h on 16 vCPUs (Intel Xeon).", "HSE06 DFPT permittivity and Born charges with their ground state (28 atoms, 18 k-points, further k-points of its own for the field's response, spin-polarised): 40 min on 32 vCPUs (Intel Xeon).", "Together these used 195 vCPU-hours."]}}